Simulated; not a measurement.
{"formula": "Cs3Li2CeCl9", "space_group": "P-3m1", "property": "relaxed structure and formation energy", "method": {"name": "r²SCAN+rVV10", "program": "dft", "known_error": "On compounds with a large volume per atom in our tests, it missed measured formation enthalpies by 0.06 eV per atom and volumes by 1.7% on average. Its competing phases and elements may have used any of our builds. Put on one zero, their energies agreed within 0.13 meV per atom in nine of ten, but about one magnetic run in fifty ended in another state."}, "notes": ["A learned potential took the relaxation's first steps, and DFT finished it. No distortion of lower symmetry was looked for, except any that an order of spins or orbitals brings, so the crystal may be unstable against one.", "The hull is built from a list of measured and predicted phases of these elements, in the same method. Most of those were relaxed by a learned potential and then loosely by DFT, which in a few left the potential's cell as it was.", "A label such as Cs1 counts that element's sites, in the structure's order.", "The formation energy is relative to bcc Cs, bcc Li, fcc Ce and Cl₂ molecules.", "Our list of phases has no other structure of this formula, so none was compared."], "caution": "Some of these results are doubtful; see the notes after them.", "values": {"formation_energy_eV_per_atom": -2.327, "energy_above_hull_meV_per_atom": 11, "cohesive_energy_eV_per_atom": 3.78, "band_gap_eV": 0.94, "gap_is_direct": true, "least_direct_gap_eV": 0.94, "density_g_per_cm3": 3.39, "volume_Å3_per_atom": 28.46, "magnetic_order": "none", "dimensions_of_bonding": 3, "is_polar": false, "nearest_neighbours_Å": {"Li–Cl": 2.34, "Ce–Cl": 2.62, "Cs–Cl": 3.52}, "neighbours": {"Cs1": "12 Cl (6 at 3.67 and 6 at 3.75 Å) [CsCl₁₂ cuboctahedron]", "Cs2": "12 Cl (3 at 3.52, 6 at 3.68 and 3 at 3.88 Å) and 1 Li at 3.79 Å [CsCl₁₂ cuboctahedron]", "Li": "6 Cl (3 at 2.34 and 3 at 2.96 Å) [LiCl₆ octahedron, uneven bonds, angles 76 to 104°]", "Ce": "6 Cl at 2.62 Å [CeCl₆ octahedron]", "Cl1": "2 Li at 2.34 Å (180° apart) and 4 Cs (2 at 3.52 and 2 at 3.67 Å)", "Cl2": "1 Ce at 2.62 Å, 1 Li at 2.96 Å and 4 Cs (2 at 3.68, 1 at 3.75 and 1 at 3.88 Å)"}, "lowest_mixture_of_other_formulas": [{"formula": "Cs2CeCl6", "space_group": "P-3m1", "share_of_atoms": 0.6, "formation_energy_eV_per_atom": -2.432, "structure_is_from": "the Materials Project"}, {"formula": "Cs3Li2Cl5", "space_group": "Imm2", "share_of_atoms": 0.222, "formation_energy_eV_per_atom": -2.257, "structure_is_from": "the Materials Project"}, {"formula": "LiCl", "space_group": "Fm-3m", "share_of_atoms": 0.178, "formation_energy_eV_per_atom": -2.126, "structure_is_from": "the Materials Project"}], "energy_above_that_mixture_meV_per_atom": 11}, "structure": {"cell": {"a": 7.344, "c": 9.141}, "sites": [["Cs", "1a", 0, 0, 0], ["Cs", "2d", "1/3", "2/3", 0.3069], ["Li", "2d", "1/3", "2/3", 0.8927], ["Ce", "1b", 0, 0, 0.5], ["Cl", "3e", 0.5, 0, 0], ["Cl", "6i", 0.1687, 0.8313, 0.6638]], "relaxed_in": "r²SCAN+rVV10", "before_relaxation": {"source": "a calculated one from the Alexandria database", "space_group": "P-3m1", "cell": {"a": 7.565, "c": 9.605}, "sites": [["Cs", "1a", 0, 0, 0], ["Cs", "2d", "1/3", "2/3", 0.3039], ["Li", "2d", "1/3", "2/3", 0.9089], ["Ce", "1b", 0, 0, 0.5], ["Cl", "3e", 0.5, 0, 0], ["Cl", "6i", 0.1639, 0.8361, 0.6586]]}}, "notes_on_the_results": {"notes": ["Through its 6 Cl, Li shares corners with 3 Li (Li–Cl–Li 180°) and 3 Ce. Through its 6 Cl, Ce shares corners with 6 Li. That count leaves out Cs.", "No moments survive from a start with parallel spins.", "The band gap is direct, at A.", "At its size, the gap in r²SCAN+rVV10 is typically 20 to 40% too narrow, by our tests, and can be under half the real one."]}, "run_times": {"relaxation_and_ground_state": ["The learned potential PET-MAD, first guess at the structure, which DFT may not use (15 atoms): 12 s on 4 vCPUs (AMD EPYC).", "r²SCAN+rVV10 single point, 2 runs (15 atoms): 12 s (18 k-points, spin-polarised) and 21 s (100 k-points) on 4 vCPUs.", "r²SCAN+rVV10 single point (15 atoms, 144 k-points): 10 s on 16 vCPUs (Intel Xeon).", "r²SCAN+rVV10 relaxation (15 atoms, 18 k-points, 7 steps): 17 s on 4 vCPUs (AMD EPYC).", "r²SCAN+rVV10 relaxation (15 atoms, 4×4×4 k-mesh, 2 steps): 5 s on 16 vCPUs (Intel Xeon).", "r²SCAN+rVV10 single point with band energies (15 atoms, 72 k-points, bands at 38 k-points): 13 s on 16 vCPUs (Intel Xeon).", "r²SCAN+rVV10 single point with band energies (15 atoms, 72 k-points, bands at 8 k-points): 17 s on 4 vCPUs (Intel Xeon).", "Together these used 13 vCPU-minutes."]}}